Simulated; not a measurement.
{"material": "amorphous B₂O₃ on Ge", "family": "amorphous insulators on silicon, germanium and other cubic channels", "design": {"channel": "Ge", "host": "B", "guest": null, "share": 0.1, "nitrogen": 0}, "what": "one periodic stack of amorphous B₂O₃ and Ge(001), with two interfaces", "formula": "B64Ge88O112", "method": "A stack is periodic, with two abrupt interfaces on Ge(001), and has no native oxide, interlayer, hydrogen or fixed charge. The insulator has just enough extra anions to take the electrons of the faces' cut bonds. The insulator was melted and quenched between the faces by the learned potential PET-MAD, with every mass set to 25 u, under restraints that keep the channel whole, its back bonds free of anions, the anions apart and the film unpolarised. Then r²SCAN relaxed it for up to about eight steps at one k-point, with the channel's inner planes held, and lined up the two sides by the potentials at their atoms. The insulator's edges are medians over 6 cells of the glass alone, which PET-MAD quenched and r²SCAN relaxed. They are from PBE0 with 1/ε∞ of exact exchange, in one snapshot of PET-MAD's zero-point and 300 K vibrations. The channel's edges are HSE06's at r²SCAN's lattice, with the valence edge raised as spin–orbit coupling raises r²SCAN's. The code is our DFT code, but for the channel's lattice and spin–orbit shift and the glass's ε∞, which are VASP's.", "check_against_measurements": {"summary": "This method failed its check, against internal photoemission from one group on 12 channels and photoemission from seven groups on silicon. Between channels, a change in the insulator's conduction edge over the channel's valence edge was 0.68 eV off (root mean square), where 0.5 was allowed and predicting no change gives 0.70. A change of insulator was 0.69 eV off for electrons, against 0.64, and 0.87 for holes, against 0.92. Without silica, both were about twice as far off as predicting no change. Against internal photoemission, the conduction edges of insulators other than silica lay 0.5 eV too low on silicon, on average, and 0.5 eV too high on germanium. Barriers for holes were 0.7 eV too high on average, and Al₂O₃'s and HfO₂'s on silicon 0.9 to 2.3 eV too high. Nine of the alloy channels weren't compared, SiGe among them. The channel's gap, which the barrier for electrons subtracts, is unchecked, as are the density, the permittivity and the bonds.", "properties": {}}, "caveats": ["The potential feels no long-range field, and it sets where the ions near the interface end up, and so the interface's dipole. Melting eight pairs again in r²SCAN moved their mean barriers by up to 0.7 eV, and the standard errors leave that out.", "A stack has a gap if r²SCAN gives it over 0.3 eV at its one k-point. The others are averaged in, and the mean is unsound if they are the majority.", "By our own rule, a cell is partly crystallised if its cations' strongest Bragg peak is over half a perfect crystal's. Glassy ones have 0.15 to 0.4 of it, and some lie between.", "The hybrid's gaps of these glasses can miss those of real films by about 2 eV either way. Silica's is 9.9 eV against a measured 8.9 (Afanas'ev and Stesmans, 2000)."], "this_stack": {"electron_barrier_ev": 4.758, "hole_barrier_ev": 5.007, "r2scan_gap_at_one_k_point_ev": 0.966}, "mean_of_all_stacks": {"electron_barrier_ev": 5.147, "hole_barrier_ev": 4.619, "percent_with_a_gap": 80.0}, "partly_crystallised": false, "strongest_bragg_peak_of_the_cations": 0.141, "mean_atom_of_the_channel_faces": {"bonds_to_insulator_anions": 2.0, "bonds_to_insulator_cations": 0.0, "bonds_along_the_face": 0.0, "share_with_under_four_bonds": 0.0}, "largest_force_left_ev_angstrom": 0.101, "quench_ps": 14.1, "structure_from_learned_potential": {"lattice_angstrom": [[11.361, 0.0, 0.0], [0.0, 11.361, 0.0], [0.0, 0.0, 34.538]], "sites_fractional": [["Ge", 0.9909, 0.0059, 0.4001], ["Ge", 0.2667, 0.2541, 0.4169], ["Ge", 0.9847, 0.4763, 0.415], ["Ge", 0.2816, 0.794, 0.4105], ["Ge", 0.4841, 0.9992, 0.4028], ["Ge", 0.7727, 0.2729, 0.4114], ["Ge", 0.5272, 0.5409, 0.4099], ["Ge", 0.7472, 0.7424, 0.4099], ["Ge", 0.1276, 0.37, 0.375], ["Ge", 0.3684, 0.1349, 0.3667], ["Ge", 0.1313, 0.8792, 0.3678], ["Ge", 0.3756, 0.6372, 0.3709], ["Ge", 0.6256, 0.3826, 0.3723], ["Ge", 0.8659, 0.1362, 0.3649], ["Ge", 0.6295, 0.8794, 0.3692], ["Ge", 0.8853, 0.6192, 0.3717], ["Ge", 0.0058, 0.2543, 0.329], ["Ge", 0.2505, 0.0046, 0.3271], ["Ge", 0.0029, 0.7495, 0.33], ["Ge", 0.2494, 0.5008, 0.3324], ["Ge", 0.5036, 0.2557, 0.3298], ["Ge", 0.7488, 0.0021, 0.3275], ["Ge", 0.5033, 0.7524, 0.3287], ["Ge", 0.752, 0.5023, 0.3299], ["Ge", 0.125, 0.125, 0.2878], ["Ge", 0.375, 0.375, 0.2878], ["Ge", 0.125, 0.625, 0.2878], ["Ge", 0.375, 0.875, 0.2878], ["Ge", 0.625, 0.125, 0.2878], ["Ge", 0.875, 0.375, 0.2878], ["Ge", 0.625, 0.625, 0.2878], ["Ge", 0.875, 0.875, 0.2878], ["Ge", 0.0, 0.0, 0.2467], ["Ge", 0.25, 0.25, 0.2467], ["Ge", 0.0, 0.5, 0.2467], ["Ge", 0.25, 0.75, 0.2467], ["Ge", 0.5, 0.0, 0.2467], ["Ge", 0.75, 0.25, 0.2467], ["Ge", 0.5, 0.5, 0.2467], ["Ge", 0.75, 0.75, 0.2467], ["Ge", 0.125, 0.375, 0.2056], ["Ge", 0.375, 0.125, 0.2056], ["Ge", 0.125, 0.875, 0.2056], ["Ge", 0.375, 0.625, 0.2056], ["Ge", 0.625, 0.375, 0.2056], ["Ge", 0.875, 0.125, 0.2056], ["Ge", 0.625, 0.875, 0.2056], ["Ge", 0.875, 0.625, 0.2056], ["Ge", 0.0, 0.25, 0.1645], ["Ge", 0.25, 0.0, 0.1645], ["Ge", 0.0, 0.75, 0.1645], ["Ge", 0.25, 0.5, 0.1645], ["Ge", 0.5, 0.25, 0.1645], ["Ge", 0.75, 0.0, 0.1645], ["Ge", 0.5, 0.75, 0.1645], ["Ge", 0.75, 0.5, 0.1645], ["Ge", 0.125, 0.125, 0.1234], ["Ge", 0.375, 0.375, 0.1234], ["Ge", 0.125, 0.625, 0.1234], ["Ge", 0.375, 0.875, 0.1234], ["Ge", 0.625, 0.125, 0.1234], ["Ge", 0.875, 0.375, 0.1234], ["Ge", 0.625, 0.625, 0.1234], ["Ge", 0.875, 0.875, 0.1234], ["Ge", 0.0059, 0.9994, 0.0812], ["Ge", 0.2532, 0.2475, 0.0805], ["Ge", 0.0081, 0.4985, 0.0813], ["Ge", 0.2548, 0.7453, 0.0794], ["Ge", 0.5028, 0.9911, 0.0823], ["Ge", 0.7512, 0.2468, 0.0825], ["Ge", 0.502, 0.4906, 0.0808], ["Ge", 0.7563, 0.7432, 0.0847], ["Ge", 0.127, 0.3717, 0.0381], ["Ge", 0.3801, 0.1152, 0.0414], ["Ge", 0.1217, 0.8674, 0.0388], ["Ge", 0.3859, 0.6167, 0.0382], ["Ge", 0.6199, 0.3542, 0.0389], ["Ge", 0.8824, 0.1311, 0.0416], ["Ge", 0.6296, 0.8565, 0.0439], ["Ge", 0.8809, 0.6264, 0.0427], ["Ge", 0.9622, 0.2902, 0.9977], ["Ge", 0.2417, 0.0051, 0.0012], ["Ge", 0.9611, 0.7801, 0.998], ["Ge", 0.2557, 0.4979, 0.9965], ["Ge", 0.538, 0.1836, 0.9969], ["Ge", 0.7589, 0.9875, 0.0098], ["Ge", 0.5554, 0.6971, 0.0002], ["Ge", 0.7547, 0.4901, 0.0083], ["O", 0.1485, 0.902, 0.717], ["O", 0.1216, 0.9974, 0.4782], ["O", 0.2959, 0.253, 0.7066], ["O", 0.364, 0.1998, 0.5938], ["B", 0.716, 0.6856, 0.7977], ["O", 0.688, 0.6422, 0.5052], ["O", 0.493, 0.4303, 0.8459], ["B", 0.0632, 0.4161, 0.5247], ["O", 0.7536, 0.6081, 0.7705], ["O", 0.2466, 0.8216, 0.9228], ["B", 0.4565, 0.0955, 0.8479], ["B", 0.0499, 0.9752, 0.8556], ["O", 0.3507, 0.4473, 0.9594], ["O", 0.21, 0.8253, 0.5961], ["B", 0.8933, 0.9818, 0.719], ["B", 0.4361, 0.3982, 0.4643], ["O", 0.5242, 0.3373, 0.7315], ["B", 0.103, 0.6529, 0.9484], ["B", 0.4827, 0.257, 0.758], ["O", 0.1303, 0.1041, 0.9844], ["O", 0.5641, 0.0728, 0.8318], ["B", 0.7166, 0.9107, 0.8995], ["B", 0.2336, 0.3536, 0.7097], ["O", 0.3875, 0.8996, 0.4269], ["O", 0.1916, 0.4069, 0.677], ["O", 0.0372, 0.3443, 0.5551], ["B", 0.2948, 0.8475, 0.5688], ["B", 0.2472, 0.1851, 0.6025], ["O", 0.8882, 0.1774, 0.7752], ["B", 0.1255, 0.5761, 0.8131], ["O", 0.7043, 0.8404, 0.6797], ["B", 0.1167, 0.4014, 0.7674], ["B", 0.7398, 0.8694, 0.83], ["B", 0.6632, 0.2716, 0.6144], ["B", 0.6989, 0.2212, 0.8863], ["B", 0.5675, 0.3463, 0.5175], ["B", 0.1804, 0.0137, 0.5586], ["O", 0.3368, 0.5966, 0.6262], ["O", 0.4452, 0.1458, 0.8845], ["O", 0.5108, 0.9065, 0.7091], ["O", 0.9416, 0.8993, 0.4979], ["B", 0.7162, 0.756, 0.5001], ["O", 0.6531, 0.0818, 0.9865], ["O", 0.8502, 0.5426, 0.7137], ["O", 0.4352, 0.6694, 0.6823], ["B", 0.5167, 0.1609, 0.9162], ["B", 0.3486, 0.6803, 0.6547], ["O", 0.059, 0.6653, 0.8288], ["O", 0.3544, 0.0606, 0.8306], ["O", 0.6604, 0.5916, 0.9823], ["B", 0.5015, 0.3982, 0.8081], ["B", 0.658, 0.0643, 0.8075], ["O", 0.6324, 0.6481, 0.4237], ["O", 0.3348, 0.9636, 0.9629], ["O", 0.0095, 0.7279, 0.952], ["O", 0.2243, 0.2037, 0.8564], ["B", 0.4197, 0.702, 0.5327], ["O", 0.0444, 0.56, 0.4514], ["O", 0.3073, 0.708, 0.8693], ["O", 0.8069, 0.9884, 0.9023], ["O", 0.6493, 0.8798, 0.9308], ["B", 0.8607, 0.0747, 0.881], ["B", 0.6012, 0.5711, 0.5218], ["B", 0.1116, 0.5168, 0.4849], ["O", 0.694, 0.8515, 0.8659], ["B", 0.4537, 0.8576, 0.741], ["B", 0.6794, 0.9698, 0.5151], ["O", 0.0625, 0.1197, 0.4267], ["O", 0.8047, 0.0639, 0.7252], ["O", 0.5268, 0.4811, 0.7811], ["O", 0.2818, 0.951, 0.549], ["O", 0.6361, 0.1558, 0.9123], ["O", 0.3687, 0.7155, 0.4973], ["O", 0.524, 0.7981, 0.7662], ["B", 0.046, 0.9593, 0.5064], ["O", 0.1109, 0.3849, 0.4892], ["O", 0.1398, 0.593, 0.9807], ["B", 0.1196, 0.1754, 0.9524], ["O", 0.2431, 0.5702, 0.8204], ["B", 0.791, 0.1249, 0.7587], ["B", 0.4054, 0.4971, 0.6275], ["B", 0.8477, 0.6143, 0.7455], ["O", 0.3858, 0.7713, 0.563], ["O", 0.446, 0.893, 0.9112], ["O", 0.1962, 0.1675, 0.9226], ["O", 0.6708, 0.0022, 0.4771], ["O", 0.0759, 0.488, 0.7916], ["O", 0.1975, 0.2452, 0.6324], ["O", 0.6126, 0.2387, 0.528], ["B", 0.142, 0.0936, 0.4557], ["O", 0.2894, 0.049, 0.7096], ["O", 0.3811, 0.4047, 0.6037], ["O", 0.738, 0.1883, 0.4536], ["O", 0.5584, 0.1073, 0.4316], ["O", 0.5064, 0.6204, 0.5393], ["O", 0.6841, 0.0468, 0.5447], ["B", 0.2431, 0.0904, 0.8437], ["O", 0.0727, 0.979, 0.5437], ["O", 0.8585, 0.8912, 0.9837], ["B", 0.1636, 0.3574, 0.6417], ["O", 0.8066, 0.1818, 0.874], ["O", 0.5439, 0.2779, 0.6156], ["B", 0.0782, 0.9328, 0.686], ["O", 0.032, 0.8357, 0.7891], ["B", 0.3737, 0.3946, 0.9244], ["O", 0.0514, 0.536, 0.5226], ["O", 0.2314, 0.5621, 0.486], ["O", 0.865, 0.3532, 0.7406], ["O", 0.7415, 0.9771, 0.8128], ["O", 0.556, 0.5423, 0.7178], ["O", 0.2747, 0.7734, 0.659], ["O", 0.8555, 0.3965, 0.9815], ["O", 0.9406, 0.6871, 0.7512], ["O", 0.3983, 0.697, 0.8091], ["B", 0.4979, 0.5662, 0.6846], ["O", 0.9035, 0.9037, 0.4285], ["B", 0.04, 0.7832, 0.8246], ["O", 0.4342, 0.1528, 0.7461], ["O", 0.2149, 0.7437, 0.4525], ["O", 0.6814, 0.1371, 0.777], ["O", 0.1793, 0.106, 0.583], ["O", 0.8929, 0.886, 0.7419], ["O", 0.0536, 0.2984, 0.765], ["O", 0.1604, 0.0045, 0.8426], ["B", 0.6544, 0.102, 0.4552], ["O", 0.871, 0.3779, 0.4309], ["B", 0.5443, 0.3803, 0.8774], ["B", 0.5354, 0.8419, 0.932], ["B", 0.9363, 0.2775, 0.7604], ["B", 0.2369, 0.721, 0.9005], ["O", 0.9026, 0.3841, 0.6736], ["B", 0.3401, 0.8913, 0.9315], ["O", 0.7917, 0.7822, 0.4664], ["O", 0.3362, 0.8723, 0.7452], ["O", 0.9015, 0.3507, 0.6055], ["O", 0.7863, 0.777, 0.8095], ["B", 0.0124, 0.3737, 0.5924], ["O", 0.4785, 0.2846, 0.7968], ["O", 0.0242, 0.8561, 0.8562], ["B", 0.846, 0.3545, 0.6404], ["O", 0.4989, 0.7554, 0.9569], ["O", 0.4645, 0.3353, 0.4963], ["O", 0.6843, 0.8489, 0.5223], ["O", 0.4909, 0.3939, 0.9128], ["B", 0.3169, 0.6558, 0.8339], ["O", 0.2873, 0.3467, 0.9018], ["B", 0.1975, 0.8305, 0.6351], ["O", 0.2416, 0.1591, 0.4572], ["B", 0.5386, 0.4524, 0.7429], ["B", 0.9553, 0.8025, 0.7606], ["O", 0.4652, 0.1848, 0.9511], ["O", 0.4929, 0.5033, 0.4582], ["O", 0.6057, 0.6769, 0.8136], ["O", 0.109, 0.8993, 0.6493], ["O", 0.6227, 0.4514, 0.5247], ["B", 0.2365, 0.241, 0.8936], ["O", 0.1596, 0.6381, 0.9134], ["O", 0.0956, 0.4203, 0.617], ["O", 0.2151, 0.411, 0.7447], ["B", 0.6705, 0.1652, 0.5528], ["B", 0.8713, 0.4266, 0.7092], ["B", 0.6123, 0.8717, 0.6947], ["O", 0.7154, 0.2023, 0.587], ["O", 0.3689, 0.3586, 0.434], ["B", 0.2603, 0.9403, 0.724], ["B", 0.8857, 0.8673, 0.4653], ["O", 0.9735, 0.0609, 0.8675], ["O", 0.6518, 0.3245, 0.8723], ["O", 0.9763, 0.9957, 0.6907], ["B", 0.4316, 0.2942, 0.6049], ["O", 0.0272, 0.2536, 0.9522], ["B", 0.3408, 0.151, 0.7212], ["B", 0.5073, 0.7217, 0.7969], ["O", 0.7281, 0.3278, 0.6418], ["O", 0.4924, 0.4867, 0.6549], ["B", 0.2701, 0.6706, 0.4793]]}, "structure_after_r2scan": {"lattice_angstrom": [[11.361, 0.0, 0.0], [0.0, 11.361, 0.0], [0.0, 0.0, 34.538]], "sites_fractional": [["Ge", 0.9832, 0.0025, 0.4008], ["Ge", 0.2592, 0.2454, 0.4152], ["Ge", 0.977, 0.4744, 0.4153], ["Ge", 0.279, 0.7885, 0.4103], ["Ge", 0.4808, 0.9921, 0.405], ["Ge", 0.7692, 0.2686, 0.4094], ["Ge", 0.521, 0.5347, 0.4086], ["Ge", 0.7392, 0.7334, 0.408], ["Ge", 0.1227, 0.368, 0.3762], ["Ge", 0.3696, 0.1294, 0.3673], ["Ge", 0.1293, 0.8797, 0.3692], ["Ge", 0.3724, 0.6344, 0.3703], ["Ge", 0.6228, 0.3796, 0.3718], ["Ge", 0.8646, 0.1332, 0.364], ["Ge", 0.6278, 0.8781, 0.3701], ["Ge", 0.8832, 0.6168, 0.3713], ["Ge", 0.0051, 0.2533, 0.3286], ["Ge", 0.2489, 0.0024, 0.3271], ["Ge", 0.0016, 0.7494, 0.3298], ["Ge", 0.2465, 0.4977, 0.3318], ["Ge", 0.5018, 0.2531, 0.3291], ["Ge", 0.746, 0.9992, 0.327], ["Ge", 0.502, 0.7512, 0.3286], ["Ge", 0.7499, 0.5005, 0.3293], ["Ge", 0.125, 0.125, 0.2878], ["Ge", 0.375, 0.375, 0.2878], ["Ge", 0.125, 0.625, 0.2878], ["Ge", 0.375, 0.875, 0.2878], ["Ge", 0.625, 0.125, 0.2878], ["Ge", 0.875, 0.375, 0.2878], ["Ge", 0.625, 0.625, 0.2878], ["Ge", 0.875, 0.875, 0.2878], ["Ge", 0.0, 0.0, 0.2467], ["Ge", 0.25, 0.25, 0.2467], ["Ge", 0.0, 0.5, 0.2467], ["Ge", 0.25, 0.75, 0.2467], ["Ge", 0.5, 0.0, 0.2467], ["Ge", 0.75, 0.25, 0.2467], ["Ge", 0.5, 0.5, 0.2467], ["Ge", 0.75, 0.75, 0.2467], ["Ge", 0.125, 0.375, 0.2056], ["Ge", 0.375, 0.125, 0.2056], ["Ge", 0.125, 0.875, 0.2056], ["Ge", 0.375, 0.625, 0.2056], ["Ge", 0.625, 0.375, 0.2056], ["Ge", 0.875, 0.125, 0.2056], ["Ge", 0.625, 0.875, 0.2056], ["Ge", 0.875, 0.625, 0.2056], ["Ge", 0.0, 0.25, 0.1645], ["Ge", 0.25, 0.0, 0.1645], ["Ge", 0.0, 0.75, 0.1645], ["Ge", 0.25, 0.5, 0.1645], ["Ge", 0.5, 0.25, 0.1645], ["Ge", 0.75, 0.0, 0.1645], ["Ge", 0.5, 0.75, 0.1645], ["Ge", 0.75, 0.5, 0.1645], ["Ge", 0.125, 0.125, 0.1234], ["Ge", 0.375, 0.375, 0.1234], ["Ge", 0.125, 0.625, 0.1234], ["Ge", 0.375, 0.875, 0.1234], ["Ge", 0.625, 0.125, 0.1234], ["Ge", 0.875, 0.375, 0.1234], ["Ge", 0.625, 0.625, 0.1234], ["Ge", 0.875, 0.875, 0.1234], ["Ge", 0.0048, 0.0018, 0.0815], ["Ge", 0.2509, 0.25, 0.0809], ["Ge", 0.0068, 0.5018, 0.0815], ["Ge", 0.2531, 0.7472, 0.0802], ["Ge", 0.5016, 0.9918, 0.083], ["Ge", 0.7501, 0.248, 0.0832], ["Ge", 0.4997, 0.4926, 0.0814], ["Ge", 0.755, 0.745, 0.0847], ["Ge", 0.1251, 0.3758, 0.0379], ["Ge", 0.3789, 0.1171, 0.0426], ["Ge", 0.1213, 0.8704, 0.039], ["Ge", 0.3841, 0.6204, 0.0387], ["Ge", 0.6202, 0.359, 0.0402], ["Ge", 0.8812, 0.1342, 0.042], ["Ge", 0.6279, 0.8596, 0.0439], ["Ge", 0.8812, 0.6313, 0.0421], ["Ge", 0.9587, 0.2946, 0.9989], ["Ge", 0.242, 0.0079, 0.0023], ["Ge", 0.9604, 0.7881, 0.9981], ["Ge", 0.2506, 0.5067, 0.9975], ["Ge", 0.5365, 0.1894, 0.0], ["Ge", 0.7561, 0.9926, 0.0107], ["Ge", 0.5527, 0.701, 0.0007], ["Ge", 0.7529, 0.4951, 0.0095], ["O", 0.0904, 0.902, 0.7115], ["O", 0.1175, 0.9885, 0.4796], ["O", 0.2349, 0.2759, 0.726], ["O", 0.3278, 0.2024, 0.5908], ["B", 0.6984, 0.6984, 0.7884], ["O", 0.6768, 0.6302, 0.5026], ["O", 0.4516, 0.4157, 0.8432], ["B", 0.0272, 0.3972, 0.522], ["O", 0.7392, 0.627, 0.7598], ["O", 0.2346, 0.8492, 0.916], ["B", 0.4395, 0.0932, 0.8541], ["B", 0.0242, 0.9971, 0.8558], ["O", 0.3463, 0.4591, 0.9601], ["O", 0.1698, 0.7887, 0.5964], ["B", 0.8435, 0.9806, 0.7167], ["B", 0.4276, 0.389, 0.4627], ["O", 0.4907, 0.3219, 0.7293], ["B", 0.1063, 0.6677, 0.9478], ["B", 0.4399, 0.2445, 0.755], ["O", 0.1283, 0.1071, 0.9872], ["O", 0.5464, 0.071, 0.8379], ["B", 0.7136, 0.9164, 0.9004], ["B", 0.1522, 0.3553, 0.7151], ["O", 0.3842, 0.8918, 0.4287], ["O", 0.1035, 0.3625, 0.6793], ["O", 0.9943, 0.3161, 0.5492], ["B", 0.2593, 0.8067, 0.5702], ["B", 0.2244, 0.1609, 0.606], ["O", 0.8082, 0.2033, 0.7687], ["B", 0.0766, 0.6007, 0.8145], ["O", 0.6608, 0.8357, 0.6944], ["B", 0.035, 0.433, 0.7687], ["B", 0.7302, 0.8617, 0.8314], ["B", 0.598, 0.2814, 0.606], ["B", 0.6786, 0.2389, 0.8849], ["B", 0.5573, 0.3354, 0.5154], ["B", 0.1624, 0.9865, 0.5616], ["O", 0.2623, 0.5881, 0.6353], ["O", 0.4309, 0.1491, 0.8897], ["O", 0.4524, 0.9102, 0.7045], ["O", 0.9333, 0.8883, 0.4959], ["B", 0.705, 0.7439, 0.4976], ["O", 0.6482, 0.0865, 0.9878], ["O", 0.8654, 0.5492, 0.7115], ["O", 0.388, 0.6606, 0.6854], ["B", 0.5053, 0.1753, 0.92], ["B", 0.2948, 0.6762, 0.6603], ["O", 0.021, 0.6875, 0.8353], ["O", 0.3375, 0.0552, 0.8376], ["O", 0.6573, 0.5956, 0.9833], ["B", 0.47, 0.3819, 0.8059], ["B", 0.6244, 0.0492, 0.8088], ["O", 0.6207, 0.6464, 0.4228], ["O", 0.3322, 0.9641, 0.9633], ["O", 0.0135, 0.7435, 0.9518], ["O", 0.2132, 0.2096, 0.8587], ["B", 0.398, 0.6768, 0.5313], ["O", 0.0208, 0.56, 0.4538], ["O", 0.2731, 0.737, 0.8596], ["O", 0.7879, 0.0092, 0.9018], ["O", 0.6433, 0.8879, 0.9313], ["B", 0.842, 0.0962, 0.881], ["B", 0.5903, 0.5593, 0.5194], ["B", 0.082, 0.5129, 0.4879], ["O", 0.7086, 0.8418, 0.8693], ["B", 0.3933, 0.8763, 0.7384], ["B", 0.6649, 0.9568, 0.5138], ["O", 0.04, 0.1142, 0.4318], ["O", 0.7573, 0.0653, 0.7199], ["O", 0.519, 0.4588, 0.7804], ["O", 0.2583, 0.9154, 0.553], ["O", 0.6235, 0.1833, 0.9149], ["O", 0.3563, 0.6977, 0.4949], ["O", 0.4638, 0.8273, 0.7659], ["B", 0.0356, 0.9483, 0.5057], ["O", 0.0889, 0.3793, 0.4879], ["O", 0.139, 0.6036, 0.9797], ["B", 0.1135, 0.1743, 0.9545], ["O", 0.1963, 0.5945, 0.8137], ["B", 0.7315, 0.1234, 0.7535], ["B", 0.3263, 0.4866, 0.6338], ["B", 0.841, 0.6334, 0.7383], ["O", 0.3432, 0.7238, 0.5632], ["O", 0.4416, 0.8952, 0.911], ["O", 0.1885, 0.1645, 0.9243], ["O", 0.685, 0.997, 0.4772], ["O", 0.0118, 0.518, 0.7956], ["O", 0.1824, 0.2076, 0.6402], ["O", 0.6068, 0.2281, 0.5244], ["B", 0.1303, 0.0854, 0.4566], ["O", 0.2008, 0.0734, 0.7158], ["O", 0.3015, 0.4035, 0.6068], ["O", 0.7353, 0.1813, 0.4506], ["O", 0.5481, 0.0961, 0.437], ["O", 0.4948, 0.6077, 0.5371], ["O", 0.6419, 0.0278, 0.5443], ["B", 0.2262, 0.0943, 0.8471], ["O", 0.0562, 0.967, 0.5436], ["O", 0.8559, 0.8974, 0.9839], ["B", 0.1098, 0.3027, 0.6446], ["O", 0.7859, 0.2004, 0.8725], ["O", 0.4923, 0.3322, 0.5966], ["B", 0.0156, 0.9123, 0.6802], ["O", 0.0177, 0.8416, 0.7888], ["B", 0.3581, 0.4023, 0.9254], ["O", 0.0106, 0.5162, 0.5238], ["O", 0.1964, 0.5667, 0.4937], ["O", 0.8159, 0.3458, 0.7197], ["O", 0.7119, 0.9679, 0.8142], ["O", 0.5148, 0.5297, 0.7174], ["O", 0.2332, 0.7783, 0.6615], ["O", 0.8526, 0.4002, 0.9826], ["O", 0.9223, 0.7203, 0.7422], ["O", 0.3797, 0.6765, 0.8051], ["B", 0.4401, 0.5511, 0.6876], ["O", 0.8926, 0.8957, 0.4267], ["B", 0.0077, 0.8027, 0.8261], ["O", 0.3838, 0.1449, 0.7415], ["O", 0.2036, 0.7273, 0.4494], ["O", 0.6268, 0.1079, 0.7742], ["O", 0.1656, 0.0709, 0.5893], ["O", 0.872, 0.9226, 0.7497], ["O", 0.9647, 0.3349, 0.7691], ["O", 0.1376, 0.0149, 0.8436], ["B", 0.6544, 0.0945, 0.4555], ["O", 0.8635, 0.3748, 0.4296], ["B", 0.5157, 0.3825, 0.8743], ["B", 0.5306, 0.8469, 0.9327], ["B", 0.8638, 0.2972, 0.7524], ["B", 0.2219, 0.7463, 0.8948], ["O", 0.8372, 0.4286, 0.6576], ["B", 0.3332, 0.9024, 0.9295], ["O", 0.783, 0.7714, 0.4647], ["O", 0.2765, 0.8922, 0.742], ["O", 0.8435, 0.3336, 0.5959], ["O", 0.7726, 0.7713, 0.8086], ["B", 0.961, 0.3326, 0.5867], ["O", 0.4319, 0.2731, 0.7937], ["O", 0.9822, 0.8838, 0.8545], ["B", 0.7852, 0.3648, 0.6291], ["O", 0.4955, 0.7592, 0.9573], ["O", 0.4523, 0.3258, 0.4951], ["O", 0.6693, 0.8356, 0.5197], ["O", 0.4717, 0.4, 0.9108], ["B", 0.2813, 0.6698, 0.8268], ["O", 0.2655, 0.3515, 0.9067], ["B", 0.1499, 0.8109, 0.6344], ["O", 0.2321, 0.1475, 0.4548], ["B", 0.512, 0.4351, 0.7416], ["B", 0.9367, 0.8267, 0.7599], ["O", 0.4566, 0.1954, 0.9556], ["O", 0.4877, 0.4921, 0.4567], ["O", 0.5835, 0.6957, 0.7998], ["O", 0.0501, 0.8697, 0.6449], ["O", 0.6131, 0.4399, 0.5223], ["B", 0.2237, 0.2435, 0.8962], ["O", 0.1636, 0.6565, 0.9128], ["O", 0.0427, 0.3424, 0.6153], ["O", 0.1226, 0.4405, 0.742], ["B", 0.6257, 0.1456, 0.5524], ["B", 0.8376, 0.4419, 0.6967], ["B", 0.5611, 0.8722, 0.6994], ["O", 0.6307, 0.1759, 0.5904], ["O", 0.3557, 0.3544, 0.4331], ["B", 0.192, 0.9551, 0.7226], ["B", 0.8752, 0.8583, 0.4634], ["O", 0.9567, 0.0876, 0.8691], ["O", 0.6255, 0.3336, 0.8677], ["O", 0.907, 0.963, 0.6833], ["B", 0.3751, 0.3109, 0.5983], ["O", 0.0206, 0.2514, 0.9537], ["B", 0.2735, 0.1623, 0.7269], ["B", 0.474, 0.7326, 0.7904], ["O", 0.6674, 0.3404, 0.6315], ["O", 0.4113, 0.4655, 0.6614], ["B", 0.2496, 0.6618, 0.4796]]}, "definitions": "The barrier for holes is the channel's valence edge less the insulator's, and that for electrons is the insulator's conduction edge less the channel's. By our own rule, the glass's valence edge passes over one filled level for every 20 anions, which in oxides usually puts it 0.2 to 0.7 eV under the highest, and with nitrogen can put it further. Its conduction edge passes over up to as many empty levels that are spread over fewer than ten atoms.", "run_times": ["r²SCAN and HSE06 on the channel's crystal in our DFT code (8 atoms): 44 s on 16 vCPUs (Intel Xeon).", "melt, quench and vibrations of the glass with PET-MAD, 6 runs (130 atoms): 1,594 to 1,760 s each on 4 vCPUs (Intel Xeon).", "r²SCAN relaxation of the glass in our DFT code, 6 runs (130 atoms): 505 to 1,236 s each on 16 vCPUs (AMD EPYC, Intel Xeon).", "levels of the glass in our DFT code, once with HSE06 and twice with dielectric-dependent PBE0, 6 runs (130 atoms): 222 to 370 s each on 16 vCPUs (AMD EPYC, Intel Xeon).", "melt and quench of the insulator on the channel with PET-MAD, 10 runs (264 atoms): 1,296 to 1,881 s each on 16 vCPUs (AMD EPYC).", "r²SCAN relaxation of the stack in our DFT code, 10 runs (264 atoms): 231 to 494 s each on 16 vCPUs (AMD EPYC, Intel Xeon)."]}